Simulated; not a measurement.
{"formula": "Hf4C2Se", "space_group": "R-3m", "property": "relaxed structure and formation energy", "method": {"name": "r²SCAN", "program": "dft", "known_error": "On alloys and other crystals with few anions or none in our tests, it missed measured formation enthalpies by 0.05 eV per atom and volumes by 1.5% on average. Its competing phases and elements may have used any of our builds. Put on one zero, their energies agreed within 0.13 meV per atom in nine of ten, but about one magnetic run in fifty ended in another state."}, "notes": ["The values with spin–orbit coupling rest on a further run, with no atom moved and the spins started along c. All the others leave it out.", "The hull is built from a list of measured and predicted phases of these elements, in the same method. Most of those were relaxed by a learned potential and then loosely by DFT, which in a few left the potential's cell as it was.", "In our tests the cohesive energies of 22 transition metals missed by 0.4 eV per atom on average, and a compound carries its elements' errors in proportion.", "The states at the Fermi level are averaged over about 0.1 eV.", "A label such as Hf1 counts that element's sites, in the structure's order.", "Our list of phases has no other structure of this formula, so none was compared."], "caution": "Some of these results are doubtful; see the notes after them.", "values": {"formation_energy_eV_per_atom": -1.028, "energy_above_hull_meV_per_atom": 51, "cohesive_energy_eV_per_atom": 7.2, "band_gap_eV": 0.0, "states_at_fermi_level_per_eV_per_atom": 0.28, "unenhanced_sommerfeld_coefficient_mJ_per_K2_per_mol_of_atoms": 0.65, "density_g_per_cm3": 11.98, "volume_Å3_per_atom": 16.17, "magnetic_order": "ferromagnetic", "kind_of_order_is_decided_in_this_method": false, "net_moment_μB_per_formula_unit": 0.32, "formation_energy_with_spin_orbit_eV_per_atom": -1.026, "band_gap_with_spin_orbit_eV": 0.0, "states_at_fermi_level_with_spin_orbit_per_eV_per_atom": 0.29, "dimensions_of_bonding": 3, "is_polar": false, "nearest_neighbours_Å": {"Hf–C": 2.25, "Hf–Se": 2.78}, "neighbours": {"Hf1": "3 C at 2.34 Å and 12 Hf (3 at 3.11, 3 at 3.31 and 6 at 3.37 Å)", "Hf2": "3 C at 2.25 Å, 3 Se at 2.78 Å and 9 Hf (3 at 3.11 and 6 at 3.37 Å) [HfC₃Se₃ octahedron, angles 75 to 97°]", "C": "6 Hf (3 at 2.25 and 3 at 2.34 Å)", "Se": "6 Hf at 2.78 Å"}, "lowest_mixture_of_other_formulas": [{"formula": "Hf2CSe", "space_group": "P6_3/mmc", "share_of_atoms": 0.571, "formation_energy_eV_per_atom": -1.307, "structure_is_by_analogy": true}, {"formula": "Hf3C2", "space_group": "Fddd", "share_of_atoms": 0.357, "formation_energy_eV_per_atom": -0.929, "structure_is_from": "Alexandria"}, {"formula": "Hf", "share_of_atoms": 0.071}], "energy_above_that_mixture_meV_per_atom": 51}, "structure": {"cell": {"a": 3.374, "c": 34.455}, "sites": [["Hf", "6c", 0, 0, 0.1278], ["Hf", "6c", 0, 0, 0.2759], ["C", "6c", 0, 0, 0.4235], ["Se", "3a", 0, 0, 0]], "relaxed_in": "r²SCAN", "before_relaxation": {"source": "a guess, made by putting other elements into a known structure and scaling its cell", "space_group": "R-3m", "cell": {"a": 3.339, "c": 35.567}, "sites": [["Hf", "6c", 0, 0, 0.1241], ["Hf", "6c", 0, 0, 0.28], ["C", "6c", 0, 0, 0.4225], ["Se", "3a", 0, 0, 0]]}}, "notes_on_the_results": {"notes": ["DFT reaches this structure both by itself and after a learned potential has taken the relaxation's first steps. No distortion of lower symmetry was looked for, except any that an order of spins or orbitals brings, so the crystal may be unstable against one.", "Through its 3 C, Hf1 shares edges with 3 Hf, and corners with 9 Hf (Hf–C–Hf 92 to 176°). Through its 3 C and 3 Se, Hf2 shares edges with 12 Hf, and corners with 6 Hf (Hf–C/Se–Hf 176 to 180°).", "The formation energy is relative to hcp Hf, graphite and trigonal Se.", "The magnetic order is undecided, since the lowest states are too close to rank with confidence. DFT often gives a metal weak moments that the real one lacks, so this one's may not be real.", "Its electrons could fill whole bands, but these overlap the next by at least 1.29 eV."]}, "run_times": {"relaxation_and_ground_state": ["The learned potential PET-MAD, first guess at the structure, which DFT may not use (7 atoms): 10 s on 4 vCPUs (AMD EPYC).", "r²SCAN single point, 11 runs: from 7 s (7 atoms, 289 k-points, light settings) to 26 s (7 atoms, 289 k-points, spin-polarised, light settings) on 4 vCPUs (AMD EPYC), summing to 2.7 min.", "r²SCAN single point, 3 runs (spin-polarised): from 12 s (7 atoms, 1,024 k-points) to 42 s (14 atoms, 196 k-points, light settings) on 16 vCPUs (AMD EPYC), summing to 76 s.", "r²SCAN relaxation (7 atoms, 432 k-points, spin-polarised, 6 steps): 13 s on 16 vCPUs (AMD EPYC).", "r²SCAN relaxation (7 atoms, 128 k-points, 5 steps): 12 s on 4 vCPUs (AMD EPYC).", "r²SCAN single point with band energies (7 atoms, 1,024 k-points, bands at 208 k-points, spin-polarised): 16 s on 16 vCPUs (AMD EPYC).", "r²SCAN single point with density of states (7 atoms, 196 k-points, 1,568-point k-mesh for the density of states, spin-polarised): 12 s on 16 vCPUs (AMD EPYC).", "r²SCAN+SOC single point with density of states (7 atoms, 196 k-points, 1,568-point k-mesh for the density of states): 28 s on 16 vCPUs (AMD EPYC).", "Together these used 51 vCPU-minutes."]}}